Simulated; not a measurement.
{"formula": "Mg4Ag15Al", "space_group": "P4/mmm", "property": "orbital make-up of the electronic states", "method": {"name": "r²SCAN, with Löwdin's projections of the states", "program": "our DFT code", "known_error": "In our tests on 61 crystals, our DFT code and VASP agreed within 0.05 eV on a centre and 1 point on a share nine times in ten, but another choice of orbitals often changes a share by 10 to 60% of itself, and typically moves a centre by 0.1 eV, or by 0.3 for an early metal's d and 0.7 for a metal's p."}, "notes": ["Our DFT code projects the states on free atoms' orbitals, made orthogonal by Löwdin's method, and our own script averages over energy, so counts and shares are approximate.", "A shell's centre is the mean energy of the middle 80% of its filled states, over all its element's atoms, and its marks are the means around their 10% and 90% points. Its count includes its share of the bonds, so a formally empty shell has one too.", "Energies are from the Fermi level, and states are counted down to −12 eV, or −17 for Al 3p. A shell may have gaps between its marks, so its centre is a mean and needn't be a level. Weight in a distant band can pull a mark far out, and the centre too.", "Densities of states are of both spins, and are converged to about 5%, except beside narrow peaks and in dips. Those at the Fermi level are averaged over about 0.1 eV, so beside a steep edge they take in its tail."], "caution": "Some of these results are doubtful; see the notes after them.", "values": {"filled_shells": {"Ag 4d": {"electrons_per_atom": 9.9, "centre_eV": -5.14, "lower_mark_eV": -6.3, "upper_mark_eV": -3.9}, "Al 3p": {"electrons_per_atom": 2.7, "centre_eV": -3.4, "lower_mark_eV": -6.7, "upper_mark_eV": -0.5}}, "states_at_the_fermi_level_per_eV_per_atom": 0.29, "mean_states_per_eV_per_atom_in_ranges_from_the_fermi_level": {"−1.5 to 0 eV": 0.27, "−0.3 to 0 eV": 0.29, "0 to 0.3 eV": 0.3, "0 to 1.5 eV": 0.26}, "shares_at_the_fermi_level_percent": {"Ag 4d": 11, "Al 3p": 11, "the rest": 78}, "states_at_the_fermi_level_per_eV_per_atom_of_its_element": {"Ag 4d": 0.042, "Al 3p": 0.6}}, "structure": {"cell": {"a": 4.106, "c": 20.533}, "sites": [["Mg", "2g", 0, 0, 0.1977], ["Mg", "2g", 0, 0, 0.3992], ["Ag", "1c", 0.5, 0.5, 0], ["Ag", "2e", 0, 0.5, 0.5], ["Ag", "2h", 0.5, 0.5, 0.1975], ["Ag", "2h", 0.5, 0.5, 0.3991], ["Ag", "4i", 0, 0.5, 0.0965], ["Ag", "4i", 0, 0.5, 0.2984], ["Al", "1a", 0, 0, 0]], "relaxed_in": "r²SCAN", "starting_structure": "a calculated one from the Alexandria database"}, "ground_state": {"method": "r²SCAN", "program": "our DFT code", "energy_above_hull_meV_per_atom": 13, "magnetic_order": "none"}, "notes_on_the_results": {"notes": ["Within 1.5 eV of the Fermi level the density of states, per eV and atom and averaged over about 0.1 eV, is highest (0.32) at −0.80 eV. Within 1.5 eV of the Fermi level it is lowest (0.18) at the lower end of that range.", "The rest of the states lies in shells that aren't named, such as most elements' outer s, or in no orbital, as between the atoms. At the Fermi level it is so large that the named shells are a poor description. Most metals' empty p shells aren't projected on, so their neighbours' counts and shares take in part of that weight."]}, "run_times": {"this_property": ["Our DFT code, r²SCAN single point with density of states (20 atoms, 243 k-points, 1,024-point k-mesh for the density of states): 96 s on 16 vCPUs (Intel Xeon)."]}}